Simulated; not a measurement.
{"formula": "VF4", "space_group": "C2/c", "property": "magnetic ordering temperature, exchange couplings and magnons", "method": {"name": "r²SCAN+U+rVV10 (U = 1 eV on V) fit to collinear orders' energies, with a classical Monte Carlo", "program": "The DFT code and UppASD 6.0.2", "known_error": "On oxides and fluorides with a U it was mostly too low, and came within a quarter of the measured ordering temperature for 7 of 9 in our first test but only 1 of 11 in a second, where it gave 0.1 to 2 times the measured one, and it was far too high for a ferromagnetic iodide."}, "notes": ["These values belong to the calculated collinear order, which may well not be the real one, and another order would have others.", "The couplings are from the energies of collinear orders, with the relaxed crystal held. 16 runs were made, in cells of up to 20 atoms. The k-meshes have 36 to 72 points.", "The Curie–Weiss temperature is much rougher than an ordering temperature, and can have the wrong sign where couplings compete.", "A coupling's neighbours are the number of such pairs that an atom of its first site has, on average.", "With the same couplings, quantum spins S would have mean-field and Curie–Weiss temperatures (S + 1)/S times as large as these classical ones.", "With a U the couplings and magnons may still be too strong. Classical spins order too low, which can hide that in the temperature.", "The remaining notes are on the crystal's structure and ground state.", "In our tests on five chlorides and bromides, the gap in r²SCAN with a U was up to 1.5 eV too narrow. We have tested no fluoride, whose gap may be several eV too narrow.", "r²SCAN+U+rVV10 can choose the wrong magnetic order, or give one to a crystal that really has none.", "A U can give moments to a compound with one d electron that really has none, as it does the metal SrVO₃, and VO₂, whose ions really pair."], "caution": "The crystal's structure or ground state is in some doubt; see the notes after the results.", "structure": {"cell": {"a": 9.19, "b": 5.362, "c": 5.063, "beta": 90.91}, "sites": [["V", "4e", 0, 0.1629, 0.25], ["F", "8f", 0.1005, 0.1246, 0.5818], ["F", "8f", 0.1313, 0.3512, 0.1197]], "relaxed_in": "r²SCAN+U+rVV10 (U = 1 eV on V)", "starting_structure": "a calculated one from the Materials Project"}, "values": {"curie_temperature_K": 2.6, "mean_field_temperature_K": 8.9, "curie_weiss_temperature_K": 8.9, "model_keeps_the_order": true, "magnon_bandwidth_meV": 9.2, "spin_wave_stiffness_meV_Å2": 3.0, "exchange_stiffness_pJ_per_m": 0.02, "mean_spins_with_what_they_induce_μB": {"V": 1.0}, "chief_couplings": [{"pair": "V–V", "distance_Å": 3.08, "neighbours": 2, "J_meV": 1.1}, {"pair": "V–V", "distance_Å": 4.41, "neighbours": 2, "J_meV": 0.02}, {"pair": "V–V", "distance_Å": 5.29, "neighbours": 2, "J_meV": 0.02}, {"pair": "V–V", "distance_Å": 5.32, "neighbours": 4, "J_meV": 0.0}]}, "ground_state": {"method": "r²SCAN+U+rVV10", "program": "dft", "energy_above_hull_meV_per_atom": 55, "magnetic_order": "ferromagnetic", "kind_of_order_is_decided_in_this_method": false}, "notes_on_the_results": {"notes": ["They are fitted to E = −Σ J e·e over pairs of unit vectors, so a positive J favours parallel spins. There are 7 couplings, out to 5.4 Å, which take in those of longer bonds. Of the couplings, 3 are too small to tell from none, and taken as none. The fit misses the energies by 0.00 meV per spin, where those energies span 2.3 meV per spin.", "All of one atom's couplings add up to: V +2.31 meV.", "In the model this order is stable against every small turn, so no spiral, canting or other order lies lower.", "The magnons are from linear spin-wave theory without anisotropy. Their stiffness is the geometric mean of three principal values that run from 1.2 to 15 meV Å².", "The remaining notes are on the crystal's structure and ground state.", "The crystal lies 55 meV per atom above another structure of this formula, a measured one (COD 1539645) in space group P2_1/c.", "The magnetic order is undecided, since the lowest states are too close to rank with confidence."]}, "run_times": {"this_property": ["r²SCAN+U+rVV10 single point, 2 runs (10 atoms, 72 k-points, spin-polarised): 5 to 7 s each on 4 vCPUs (AMD EPYC).", "r²SCAN+U+rVV10 single point, 14 runs (20 atoms, spin-polarised): from 4 s (36 k-points) to 29 s (45 k-points) on 16 vCPUs, summing to 2.6 min.", "UppASD, classical Heisenberg Monte Carlo temperature scan with the model's ground state and spin waves (2 spins and 10 couplings per cell, supercells of some thousands of spins): 39 s on 16 vCPUs (AMD EPYC).", "Together these used 53 vCPU-minutes."]}}